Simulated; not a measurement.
{"material": "amorphous Hf₄₅Zr₂₃Si₁₈Al₁₄ oxynitride with 23% N", "family": "amorphous high-κ oxides", "design": {"base": "Hf", "second": "Al", "second_percent": 14, "third": "Zr", "third_percent": 23, "fourth": "Si", "fourth_percent": 18, "nitrogen": 23}, "nominal_atomic_percent": {"Al": 5.13, "Hf": 16.48, "N": 14.58, "O": 48.8, "Si": 6.59, "Zr": 8.42}, "method": "One cell of this glass, which learned potentials quenched from the melt and DFT then relaxed. One cell's values scatter about the glass's. Springs kept the hot anions from pairing. So fast a quench leaves more disorder than a real glass has, and the composition may really crystallise or unmix. VASP then calculated the cells in r²SCAN+rVV10 at one k-point, without spin. A cell counts as relaxed if no force is over 0.15 eV/Å. A learned potential proposes how the ions follow a strain or a field, and directions in which it slides are pinned. That can leave one cell's modulus a fifth too high. The moduli are Voigt's averages, an upper bound. Neighbours are counted within 1.32 times the cation's usual distance to its three nearest anions, and their means are over the cations. The mean bond length averages each kind of bond's median. The formation energy is from the elements' crystals and molecules, whose runs had their own cutoff and k-meshes, with no correction. The electrons' responses are plain r²SCAN's. The spectrum is of independent electrons on a finer mesh, with the empty bands raised by HSE06's shift. Tauc's line is fitted where α is 30,000 to 200,000 per cm, and no gap is given where it ends well below the cells' lowest transitions. The index is at 633 nm, from ε∞ in a finite field, with that spectrum's dispersion.", "check_against_measurements": {"summary": "Against measurements on dense films and bulk glasses of oxides and oxynitrides, this method's mean error, and its root-mean-square error in a change, were: density 1% low and 5% (45 cases); Young's modulus 18% low and 21% (29 cases); index 1% high and 3% (34 cases); dielectric constant κ 3% low and 37% (76 cases); Tauc gap 13% low and 23% (31 cases, and 1 with no value). Over amorphous materials of all sorts, they were 1% high and 2% for 50 bond lengths, and 1% high and 13% for 53 coordination numbers. No formation energy or thermal conductivity was compared.", "properties": {"density": {"bar": "met", "least_change_taken_as_resolved": "12%"}, "Young's modulus": {"bar": "missed, with an error in a change of 21% (23% among films), against a bar of 11% and 64% for predicting no change", "least_change_taken_as_resolved": "26%"}, "refractive index": {"bar": "missed, with an error in a change of 4.1% among films, against a bar of 3.5% and 19% for predicting no change", "least_change_taken_as_resolved": "7%"}, "dielectric constant κ": {"bar": "missed, with an error in a change of 37% (45% among films), against a bar of 15% and 90% for predicting no change", "least_change_taken_as_resolved": "57%"}, "Tauc gap": {"bar": "missed, with an error in a change of 23%, against a bar of 9% and 39% for predicting no change", "least_change_taken_as_resolved": "26%"}, "mean bond length": {"bar": "missed, with an error in a change of 2.7% among films, against a bar of 2% and 22% for predicting no change", "least_change_taken_as_resolved": "4%"}, "mean coordination number": {"bar": "missed, with an error in a change of 13% (15% among films), against a bar of 10% and 69% for predicting no change", "least_change_taken_as_resolved": "17%"}}}, "atoms_in_the_cell": {"Al": 5, "Hf": 17, "N": 15, "O": 51, "Si": 7, "Zr": 9}, "density_g_per_cm3": 6.855, "youngs_modulus_gpa": 166.54, "mean_coordination": 5.763, "mean_bond_length_angstrom": 2.053, "formation_energy_ev_per_atom": -3.003, "static_dielectric_constant": 18.459, "refractive_index": 2.162, "tauc_gap_ev": 3.802, "bulk_modulus_gpa": 137.279, "shear_modulus_gpa": 64.162, "electronic_dielectric_constant": 4.481, "hse06_gap_between_levels_at_gamma_ev": 3.424, "failures": [], "structure_from_the_learned_potential": {"cubic_cell_side_angstrom": 10.828, "positions_angstrom": {"Al": [[6.337, 10.661, 0.869], [4.263, 8.803, 6.312], [9.688, 4.428, 3.798], [10.577, 6.574, 6.419], [10.739, 0.284, 9.818]], "Hf": [[7.601, 2.033, 3.814], [10.052, 1.016, 6.486], [10.515, 2.526, 1.404], [10.82, 5.942, 0.278], [8.361, 4.06, 6.222], [2.802, 1.027, 7.575], [2.975, 7.331, 0.05], [3.792, 7.345, 3.793], [6.963, 0.223, 6.536], [7.12, 3.355, 0.339], [5.926, 4.511, 3.214], [2.333, 10.072, 1.929], [1.26, 9.452, 5.357], [10.676, 7.353, 3.206], [1.14, 3.694, 6.232], [9.784, 10.473, 2.621], [10.015, 3.156, 9.19]], "N": [[9.124, 1.568, 2.597], [10.49, 5.303, 2.429], [7.902, 4.094, 4.068], [9.308, 7.308, 7.511], [5.731, 6.863, 2.896], [1.603, 2.951, 2.023], [8.147, 1.919, 5.892], [9.14, 3.602, 0.155], [1.204, 7.132, 9.544], [3.505, 1.217, 2.414], [1.187, 5.624, 7.056], [1.24, 1.361, 6.074], [4.312, 1.418, 8.893], [2.767, 3.146, 7.409], [1.959, 5.867, 0.988]], "O": [[8.679, 10.091, 6.809], [5.034, 8.977, 4.565], [6.092, 3.776, 9.603], [10.177, 3.123, 7.036], [5.638, 9.587, 7.231], [6.486, 2.777, 2.168], [6.451, 1.371, 0.013], [2.873, 8.075, 5.411], [2.819, 9.815, 6.996], [5.724, 10.064, 10.106], [5.049, 7.065, 0.054], [0.575, 4.604, 9.493], [0.84, 9.091, 3.03], [7.957, 8.973, 9.035], [3.321, 8.253, 2.098], [1.869, 6.578, 3.733], [5.522, 2.656, 4.367], [6.767, 0.077, 4.361], [8.687, 4.719, 8.242], [6.578, 5.134, 1.254], [9.871, 5.266, 5.395], [3.678, 8.293, 9.032], [7.839, 10.071, 1.579], [0.056, 7.784, 5.176], [2.509, 3.509, 4.663], [4.319, 1.129, 5.938], [3.977, 4.086, 2.485], [0.012, 3.138, 4.285], [0.189, 9.461, 7.104], [5.399, 10.108, 2.222], [3.664, 3.025, 0.16], [7.114, 5.655, 6.168], [9.088, 6.622, 10.1], [10.307, 9.33, 9.287], [5.119, 4.418, 7.215], [6.836, 6.583, 8.769], [4.759, 5.386, 4.937], [4.99, 7.201, 6.91], [2.122, 9.297, 0.105], [9.791, 1.145, 8.54], [1.524, 0.212, 8.992], [10.018, 10.448, 0.527], [2.651, 10.524, 4.156], [10.522, 0.006, 4.594], [0.298, 1.93, 10.463], [6.885, 1.033, 8.3], [0.77, 0.598, 2.185], [3.138, 5.414, 9.2], [8.866, 8.574, 3.395], [7.276, 7.797, 1.087], [10.339, 7.741, 1.179]], "Si": [[9.376, 8.97, 7.897], [3.281, 2.745, 1.671], [1.615, 5.706, 8.684], [5.743, 0.807, 9.407], [5.547, 5.775, 6.407], [6.103, 6.693, 1.225], [8.434, 6.322, 8.613]], "Zr": [[1.841, 4.881, 2.686], [5.741, 8.232, 8.874], [4.168, 3.585, 9.146], [4.651, 0.41, 3.953], [1.722, 9.033, 8.736], [4.166, 3.257, 5.804], [6.819, 8.779, 3.106], [1.474, 1.61, 3.922], [8.923, 8.721, 0.05]]}}, "structure_relaxed_by_dft": {"cubic_cell_side_angstrom": 10.809, "positions_angstrom": {"Al": [[6.335, 10.64, 0.873], [4.24, 8.779, 6.312], [9.654, 4.412, 3.795], [10.567, 6.553, 6.391], [10.715, 0.288, 9.782]], "Hf": [[7.581, 2.024, 3.79], [10.033, 0.976, 6.472], [10.525, 2.483, 1.385], [10.725, 5.887, 0.28], [8.343, 4.034, 6.22], [2.806, 1.022, 7.57], [2.945, 7.284, 0.07], [3.781, 7.292, 3.817], [6.898, 0.235, 6.518], [7.16, 3.364, 0.352], [5.911, 4.52, 3.199], [2.352, 10.033, 1.922], [1.258, 9.441, 5.338], [10.642, 7.347, 3.192], [1.144, 3.693, 6.204], [9.771, 10.448, 2.612], [10.009, 3.157, 9.146]], "N": [[9.115, 1.564, 2.584], [10.436, 5.307, 2.431], [7.873, 4.083, 4.075], [9.299, 7.297, 7.477], [5.718, 6.841, 2.89], [1.618, 2.933, 2.006], [8.109, 1.914, 5.884], [9.199, 3.678, 0.167], [1.17, 7.119, 9.539], [3.487, 1.236, 2.446], [1.203, 5.618, 7.037], [1.254, 1.347, 6.06], [4.32, 1.452, 8.886], [2.78, 3.149, 7.393], [1.886, 5.853, 1.008]], "O": [[8.618, 10.072, 6.78], [5.015, 8.953, 4.572], [6.134, 3.758, 9.591], [10.165, 3.094, 7.006], [5.606, 9.568, 7.234], [6.479, 2.783, 2.163], [6.482, 1.372, 0.027], [2.851, 8.06, 5.41], [2.811, 9.792, 6.991], [5.709, 10.055, 10.094], [5.017, 7.019, 0.056], [0.583, 4.597, 9.457], [0.849, 9.06, 3.008], [7.924, 8.952, 8.998], [3.304, 8.208, 2.106], [1.89, 6.538, 3.749], [5.493, 2.613, 4.336], [6.77, 0.058, 4.338], [8.691, 4.716, 8.218], [6.599, 5.134, 1.246], [9.871, 5.233, 5.388], [3.653, 8.279, 9.022], [7.826, 10.051, 1.604], [0.066, 7.775, 5.162], [2.533, 3.49, 4.659], [4.374, 1.094, 5.972], [3.966, 4.111, 2.504], [0.039, 3.151, 4.252], [0.152, 9.508, 7.067], [5.371, 10.098, 2.216], [3.712, 3.052, 0.182], [7.122, 5.662, 6.16], [9.043, 6.625, 10.065], [10.272, 9.325, 9.254], [5.163, 4.393, 7.211], [6.807, 6.564, 8.727], [4.756, 5.381, 4.943], [4.958, 7.183, 6.912], [2.1, 9.277, 0.102], [9.759, 1.136, 8.516], [1.525, 0.212, 8.973], [9.979, 10.466, 0.506], [2.645, 10.503, 4.139], [10.523, 0.005, 4.566], [0.306, 1.938, 10.406], [6.89, 1.021, 8.294], [0.779, 0.583, 2.16], [3.137, 5.427, 9.211], [8.848, 8.548, 3.404], [7.229, 7.822, 1.055], [10.274, 7.722, 1.172]], "Si": [[9.337, 8.963, 7.856], [3.304, 2.762, 1.685], [1.612, 5.707, 8.667], [5.747, 0.825, 9.405], [5.556, 5.77, 6.411], [6.091, 6.686, 1.221], [8.408, 6.32, 8.571]], "Zr": [[1.756, 4.852, 2.707], [5.711, 8.215, 8.87], [4.192, 3.602, 9.136], [4.652, 0.411, 3.947], [1.713, 9.003, 8.733], [4.191, 3.241, 5.806], [6.808, 8.775, 3.124], [1.493, 1.592, 3.908], [8.892, 8.713, 0.033]]}}, "run_times": ["melt and quench on the learned potential PET-MAD-S 1.6 (with VASP's single points, to correct its pressure), 6 runs (98 to 104 atoms): 5,263 to 7,716 s each on 4 vCPUs (AMD EPYC).", "r²SCAN+rVV10 relaxation in VASP, 6 runs (98 to 104 atoms): 469 to 1,911 s each on 16 vCPUs (AMD EPYC).", "r²SCAN response to a field in VASP, 4 runs (98 to 104 atoms): 1,842 to 2,497 s each on 16 vCPUs (AMD EPYC).", "r²SCAN+rVV10 force constants in VASP, 4 runs (98 to 104 atoms): 479 to 687 s each on 16 vCPUs (AMD EPYC, Intel Xeon).", "r²SCAN+rVV10 elastic constants in VASP, 6 runs (98 to 104 atoms): 814 to 1,491 s each on 16 vCPUs (AMD EPYC, Intel Xeon).", "HSE06 levels in VASP, 4 runs (98 to 104 atoms): 234 to 259 s each on 16 vCPUs (AMD EPYC).", "r²SCAN optical spectrum in VASP, 4 runs (98 to 104 atoms): 742 to 1,141 s each on 16 vCPUs (AMD EPYC)."]}